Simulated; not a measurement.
{"formula": "Mg3ZnO4", "space_group": "Cmmm", "property": "Bader charges", "method": {"name": "r²SCAN, with Bader's analysis of the density", "program": "our DFT code", "known_error": "In our tests on over 100 crystals, our DFT code's and VASP's mean charges of an element differed by 0.01 e in the median, and by about 0.3 e at most, in perchlorates, where our DFT code's match a calculation with all the electrons."}, "notes": ["Sites are numbered by element in the order of the structure's list, and are given only where an element's atoms differ by 0.05 e or more.", "A Bader charge is not an oxidation state: in a salt it's usually smaller, and in an alloy it also counts how the atoms share the space.", "Our own script averages the atoms' charges, and gives any maximum of the density on a bond between two like atoms of a non-metal or metalloid to those atoms.", "The remaining notes are on the crystal's structure and ground state.", "The gap in r²SCAN is typically 20 to 30% too narrow, by our tests."], "values": {"mean_charges_e": {"Mg": 1.75, "Zn": 1.31, "O": -1.64}, "charges_of_unlike_sites_e": {"O1": -1.6, "O2": -1.67}, "mean_basin_volumes_Å3": {"Mg": 4.5, "Zn": 8.5, "O": 13.3}}, "structure": {"cell": {"a": 5.965, "b": 8.44, "c": 2.987}, "sites": [["Mg", "2a", 0, 0, 0], ["Mg", "4f", 0.25, 0.25, 0.5], ["Zn", "2b", 0.5, 0, 0], ["O", "4h", 0.2452, 0, 0.5], ["O", "4i", 0, 0.2473, 0]], "relaxed_in": "r²SCAN", "starting_structure": "a calculated one from the Alexandria database"}, "ground_state": {"method": "r²SCAN", "program": "our DFT code", "energy_above_hull_meV_per_atom": 24, "magnetic_order": "none"}, "run_times": {"this_property": ["Our DFT code, r²SCAN single point with Bader charges (8 atoms, 540 k-points): 8 s on 4 vCPUs (AMD EPYC)."]}}